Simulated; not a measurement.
{"formula": "Ba2PbTe3", "space_group": "Immm", "property": "effective masses", "method": {"name": "r²SCAN+rVV10 without spin–orbit coupling or phonons, as the bare bands' conductivity masses, averaged over each edge's carriers at 300 K", "program": "The DFT code and BoltzTraP2 26.3.1", "known_error": "Without spin–orbit coupling, masses in compounds of Tl, Pb, Bi, Po or At can be far off, and in our tests on two lead chalcogenides were about four times the measured ones or more."}, "notes": ["A carrier's mass is the harmonic mean over directions.", "The distance to the next band is the least at one k-point, among the states within 0.1 eV of the edge.", "Spin–orbit coupling on its heavy atoms can change the masses markedly.", "Coordinates of k are in the reciprocal axes of the conventional cell.", "The remaining notes are on the crystal's structure and ground state.", "Without spin–orbit coupling, the gap in r²SCAN+rVV10 of a compound of Pb, Bi or Po can be far wider than the real one, as it is in PbTe and Bi₂Te₃.", "With spin–orbit coupling a gap in r²SCAN+rVV10 is usually too narrow, so it needn't be nearer the real one than the gap without."], "caution": "Some of these results are doubtful; see the notes after them.", "structure": {"cell": {"a": 4.839, "b": 6.863, "c": 14.536}, "sites": [["Ba", "4i", 0, 0, 0.3323], ["Pb", "2a", 0, 0, 0], ["Te", "2d", 0.5, 0, 0.5], ["Te", "4j", 0.5, 0, 0.1568]], "relaxed_in": "r²SCAN+rVV10", "starting_structure": "a calculated one from the Alexandria database"}, "values": {"electron_mass_mₑ": 0.21, "electron_masses_by_direction_mₑ": {"along b": 0.075, "along a": 1.4, "along c": 16}, "electron_density_of_states_mass_mₑ": 1.1, "effective_density_of_conduction_states_at_300_K_per_cm3": 3e+19, "conduction_bottom_at": "zone-boundary point k = (0.5, 0.5, 0)", "distance_to_the_next_conduction_band_eV": 1.43, "hole_mass_mₑ": 0.85, "hole_masses_by_direction_mₑ": {"along b": 0.5, "along a": 1.3, "along c": 1.4}, "hole_density_of_states_mass_mₑ": 2.0, "effective_density_of_valence_states_at_300_K_per_cm3": 7.1e+19, "valence_top_at": "Γ", "distance_to_the_next_valence_band_eV": 0.0}, "ground_state": {"method": "r²SCAN+rVV10", "program": "dft", "energy_above_hull_meV_per_atom": 32, "magnetic_order": "none"}, "notes_on_the_results": {"notes": ["HSE06 puts the valence top at zone-boundary point k = (0.5, 0.5, 0), so the holes' masses may differ from these.", "The interpolation failed our checks on a uniform k-mesh of 240 points, so these masses are from one of 576, with any finer points near the band edges."]}, "run_times": {"this_property": ["r²SCAN+rVV10 single point with band energies (6 atoms, 48 k-points, bands at 48 k-points): 17 s on 4 vCPUs (Intel Xeon).", "r²SCAN+rVV10 single point with band energies, 11 runs (6 atoms, 48 k-points): from 9 s (bands at 278 k-points) to 27 s (bands at 747 k-points) on 16 vCPUs (Intel Xeon), summing to 2.9 min.", "BoltzTraP2, band interpolation and Boltzmann transport (6 atoms, 5 bands, 801 irreducible k-points): 26 s on 4 vCPUs (AMD EPYC).", "BoltzTraP2, band interpolation and Boltzmann transport (6 atoms, 5 bands, 2,203 irreducible k-points): 1.8 min on 32 vCPUs (Intel Xeon).", "Together these used 1.7 vCPU-hours."]}}